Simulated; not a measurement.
{"material": "amorphous In₆₇Zn₃₃ oxide", "nominal_atomic_percent": {"In": 28.69, "O": 57.17, "Zn": 14.13}, "how_its_cells_were_made": "The learned potential PET-MAD-S 1.6 cooled 6 melts of about 99 atoms (starting temperature 3100 to 3500 K) at 70 to 230 K/ps, with its pressure corrected to DFT's, to 45% of their starting temperature, and then to 300 K in a few ps. VASP, in r²SCAN+rVV10 without spin, then relaxed each glass's atoms and volume at 0 K. Springs kept the hot anions from pairing. So fast a quench leaves more disorder than a real glass has, and the composition may really crystallise or unmix.", "cell": "Number 3 of 6. One cell's values scatter about the glass's.", "atoms_in_the_cell": {"In": 28, "O": 56, "Zn": 14}, "structure": {"method": "A learned potential's quench, last relaxed in r²SCAN+rVV10 by our DFT code.", "cubic_cell_side_angstrom": 10.869, "positions_angstrom": {"In": [[8.25, 8.06, 8.25], [0.1, 8.28, 5.36], [8.87, 4.71, 2.7], [3.5, 7.97, 4.28], [5.32, 8.25, 9.28], [4.32, 3.49, 4.29], [8.41, 7.06, 0.52], [9.81, 2.61, 5.71], [1.61, 5.33, 5.6], [1.48, 2.39, 10.38], [2.85, 5.16, 1.9], [5.27, 5.74, 6.71], [6.21, 9.18, 5.76], [9.53, 10.37, 10.55], [0.21, 10.86, 7.76], [8.62, 9.55, 3.53], [0.56, 7.65, 1.61], [7.88, 4.78, 8.42], [6.76, 1.38, 4.34], [2.98, 5.73, 9.45], [4.66, 3.07, 9.61], [9.62, 1.53, 2.47], [3.76, 8.62, 1.0], [6.29, 6.7, 3.15], [7.67, 0.4, 7.99], [8.82, 6.24, 5.73], [0.19, 7.22, 9.0], [2.72, 0.04, 5.73]], "O": [[0.77, 1.21, 2.41], [4.45, 7.06, 10.76], [9.21, 4.35, 6.91], [1.32, 6.4, 10.66], [5.94, 2.81, 0.4], [2.34, 7.05, 2.57], [2.08, 7.45, 5.67], [2.74, 3.56, 8.84], [3.66, 4.66, 6.05], [8.81, 0.92, 4.28], [8.87, 3.08, 1.35], [7.23, 5.57, 1.42], [3.66, 1.89, 5.65], [6.61, 0.47, 6.24], [10.11, 3.32, 3.78], [4.13, 6.93, 8.05], [5.36, 1.42, 8.49], [10.04, 6.0, 1.55], [6.19, 3.15, 5.33], [4.84, 8.2, 2.73], [7.24, 6.42, 7.22], [2.96, 10.07, 3.75], [10.15, 8.36, 10.84], [0.69, 10.24, 5.78], [6.54, 9.2, 7.84], [5.41, 7.2, 5.13], [7.71, 5.51, 4.17], [5.9, 4.33, 8.38], [5.01, 1.71, 3.08], [10.69, 6.22, 4.77], [8.35, 8.46, 5.3], [9.51, 1.37, 7.27], [1.82, 9.35, 1.07], [9.98, 7.46, 7.18], [1.3, 8.93, 8.42], [7.24, 8.46, 10.29], [5.15, 10.36, 1.13], [7.68, 8.15, 2.23], [8.97, 6.21, 9.49], [10.67, 3.53, 9.71], [0.47, 0.48, 9.98], [9.29, 9.86, 8.48], [7.95, 0.79, 9.97], [1.35, 5.79, 7.92], [10.73, 8.96, 3.26], [3.9, 4.57, 0.15], [4.05, 9.36, 6.19], [3.71, 9.52, 9.66], [3.35, 1.5, 10.63], [2.33, 4.2, 3.78], [1.36, 3.75, 1.19], [4.82, 5.03, 2.85], [6.49, 10.18, 3.87], [2.23, 0.82, 7.72], [0.87, 3.4, 6.31], [8.67, 10.68, 1.61]], "Zn": [[5.39, 2.04, 6.71], [1.3, 10.31, 2.77], [1.11, 2.99, 3.02], [7.71, 2.28, 0.14], [3.79, 0.4, 8.92], [2.59, 2.79, 7.05], [2.83, 8.27, 7.37], [1.79, 9.87, 10.08], [5.64, 4.64, 1.06], [4.72, 1.42, 1.15], [0.16, 4.21, 7.98], [4.75, 10.45, 3.08], [0.0, 4.84, 0.21], [6.89, 9.61, 1.11]]}}, "density": {"method": "The volume that VASP's r²SCAN+rVV10 gave after the learned potential's quench.", "known_error": "It was 4% from the measured density (root mean square) in 45 oxide glasses and dense films.", "g_per_cm3": 6.5}, "thermal_conductivity": {"method": "Calculated by the harmonic theory of Allen and Feldman, in r²SCAN+rVV10 without spin, by our plane-wave PAW DFT code. That relaxed the cell's atoms again at its volume, to 0.003 eV/Å, and found its force constants by perturbation theory, at 500 eV and Γ. They were interpolated to 4×4×4 wavevectors, with the long-ranged forces of the Born charges. A mode's diffusivity sums its couplings to the others by the heat flux, and we gave that sum's delta function a Gaussian's standard deviation of 1 meV, which is four spacings of the lower half of the modes. The modes have Bose–Einstein statistics, and the structure is frozen at every temperature. Anharmonicity, the long free paths of sound waves, any electrons' heat and a film's interfaces are left out.", "known_error": "It usually reads low, and it failed its check on films. For about 55 bulk oxide glasses at room temperature, it gave a median 0.8 of the measured value, and 0.65 to 1.1 for eight in ten. About a quarter of those were measured as diffusivities, which we multiplied by our own heat capacities. For 19 oxide and nitride films the median was 0.8 too, but that range was 0.5 to 1.6, and it predicted the changes between one laboratory's films no better than assuming none. In–Zn and In–Ga–Zn oxides read 0.45 to 0.75, and no oxide of Hf or Zr could be checked. Other temperatures are nearly unchecked, and the cold values can be much lower still, as Si₃N₄'s was at 100 K.", "at_300_k_w_per_m_k": 0.757, "along_x_y_and_z_at_300_k_w_per_m_k": [0.768, 0.731, 0.773], "by_temperature_w_per_m_k": {"100 K": 0.435, "150 K": 0.566, "200 K": 0.655, "250 K": 0.716, "300 K": 0.757, "400 K": 0.806, "500 K": 0.831, "600 K": 0.847}}, "dielectric_response": {"method": "Perturbation theory in r²SCAN+rVV10 by our DFT code, on a shifted 2×2×2 mesh, with the ions' part from the harmonic modes at Γ. One soft mode can dominate that part in a cell.", "known_error": "These weren't themselves checked against measurements. In 356 oxide cells both constants were a median 2% above those of a method in VASP, whose static constant erred by about 25% against measured oxides. That one was 1.6 to 1.8 times too high for five of nine films with much La or Zr, and only 0.4 to 0.6 of the four highest measured constants, those of Nb₂O₅, SrTa₂O₆, LaLuO₃ and a bismuth borate.", "electronic_dielectric_constant": 4.55, "static_dielectric_constant": 14.5, "mean_born_charges_e": {"In": 3.22, "O": -2.13, "Zn": 2.08}}, "notes_on_the_results": {"remarks": ["3 of the 6 melts showed Bragg peaks at first, and ended amorphous only when cooled again, faster."]}, "run_times": ["r²SCAN+rVV10 relaxation, perturbation theory with a field and Allen–Feldman sums in our DFT code (98 atoms): 784 s on 16 vCPUs (Intel Xeon)."]}